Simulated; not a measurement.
{"formula": "Mn2GaCr3S8", "space_group": "R-3m", "property": "band gap and magnetic moments under pressure", "method": {"name": "r²SCAN, from cells of slightly less and more volume with the shape and atoms relaxed, at 0 K", "program": "dft", "known_error": "In our tests of r²SCAN on nine mostly stiff crystals without moments, the gap's dE/d ln V was on average 1.0 eV from the measured one and its dE/dP 7 meV per GPa, though a soft crystal's error per GPa can be many times that, and those tests say nothing of a magnet's slopes."}, "notes": ["The remaining notes are on the crystal's structure and ground state.", "r²SCAN can choose the wrong magnetic order, or give one to a crystal that really has none."], "caution": "The crystal's structure or ground state is in some doubt; see the notes after the results.", "structure": {"cell": {"a": 7.166, "c": 17.578}, "sites": [["Mn", "6c", 0, 0, 0.3752], ["Ga", "3a", 0, 0, 0], ["Cr", "9d", 0.5, 0, 0.5], ["S", "6c", 0, 0, 0.2384], ["S", "18h", 0.1532, 0.8468, 0.088]], "relaxed_in": "r²SCAN", "starting_structure": "a calculated one from the Materials Project"}, "values": {"gap_slope_with_pressure_meV_per_GPa": -21.9, "gap_slope_with_log_volume_eV": 1.92, "least_direct_gap_slope_with_log_volume_eV": 1.92, "log_moment_slope_with_log_volume": 0.31, "hydrostatic_bulk_modulus_GPa": 87.7}, "ground_state": {"method": "r²SCAN", "program": "dft", "energy_above_hull_meV_per_atom": 22, "band_gap_eV": 1.11, "magnetic_order": "antiferromagnetic"}, "notes_on_the_results": {"notes": ["With 2% less and more volume (steps of 0.02 in ln V), and the shape and atoms relaxed, in the same magnetic order, the pressure changes by +1.83 and −1.68 GPa, which is a bulk modulus of 87.7 GPa. Each 1% of volume changes a by 0.34% and c by 0.33%.", "The r²SCAN gap changes by −42 meV when squeezed and by +35 meV when stretched, so dE/d ln V is 1.92 eV and dE/dP is −21.9 meV per GPa.", "The gap stays direct, so the least direct gap has nearly the same slope.", "The integral of the spin density's size, which is 1.40 μB per atom, changes by −0.61% when squeezed and by +0.61% when stretched, so d ln m/d ln V is 0.31.", "The remaining notes are on the crystal's structure and ground state.", "Without a U, the gap in r²SCAN of a compound with moments on an open d shell can be several times too narrow."]}, "run_times": {"this_property": ["r²SCAN relaxation in a fixed cell, 5 runs (28 atoms, 108 k-points, spin-polarised): from 14 s (1 step) to 34 s (4 steps) on 16 vCPUs (AMD EPYC), summing to 2.1 min.", "r²SCAN single point with band energies, 3 runs (28 atoms, 108 k-points, bands at 8 k-points, spin-polarised): 19 to 21 s each on 16 vCPUs (AMD EPYC), summing to 61 s.", "Together these used 49 vCPU-minutes."]}}